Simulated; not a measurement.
{"formula": "Hg3HfSe2Cl6", "space_group": "P2_1/c", "property": "band gap", "method": {"name": "HSE06, without phonons or spin–orbit coupling, but for the values that name the coupling", "program": "dft", "known_error": "In our tests on 150 semiconductors to which it gave 1 to 4 eV, HSE06 missed the measured gap by 0.3 eV on average, and was up to about 1 eV too narrow in ionic ones."}, "notes": ["HSE06's band edges were sought on its k-mesh, at points where the ground state's bands lie at or near their edges, and where its own levels pointed to a narrower gap. So a place that symmetry doesn't fix is usually taken from those bands, and is only rough.", "The change that spin–orbit coupling makes to the gap is from HSE06 made self-consistent with it.", "Coordinates of k are in the reciprocal axes of the conventional cell."], "structure": {"cell": {"a": 6.525, "b": 7.512, "c": 13.135, "beta": 92.38}, "sites": [["Hg", "2a", 0, 0, 0], ["Hg", "4e", 0.0027, 0.1978, 0.2644], ["Hf", "2d", 0.5, 0, 0.5], ["Se", "4e", 0.1891, 0.539, 0.67], ["Cl", "4e", 0.1804, 0.6462, 0.9417], ["Cl", "4e", 0.3515, 0.0572, 0.6653], ["Cl", "4e", 0.3646, 0.2175, 0.9319]], "relaxed_in": "r²SCAN+rVV10", "starting_structure": "a measured one from the Crystallography Open Database"}, "values": {"band_gap_eV": 3.98, "gap_type": "indirect, but nearly direct", "valence_top_at": "near k = (0.09, 0, 0.47)", "conduction_bottom_at": "Γ", "least_direct_gap_eV": 4.01, "least_direct_gap_at": "Γ", "band_gap_with_spin_orbit_eV": 3.98, "gap_type_with_spin_orbit": "indirect", "least_direct_gap_with_spin_orbit_eV": 4.02}, "ground_state": {"method": "r²SCAN+rVV10", "program": "dft", "energy_above_hull_meV_per_atom": 0, "band_gap_eV": 3.24, "band_gap_with_spin_orbit_eV": 3.22, "magnetic_order": "none"}, "notes_on_the_results": {"notes": ["At their nearest, the two edges' k-points lie 0.24 Å⁻¹ apart."]}, "run_times": {"this_property": ["HSE06 single point with band energies, 2 runs (24 atoms, 8 k-points): 49 s (bands at 2 k-points) and 84 s (bands at 6 k-points) on 16 vCPUs (AMD EPYC).", "HSE06+SOC single point with band energies (24 atoms, 8 k-points, bands at 2 k-points): 1.8 min on 32 vCPUs (AMD EPYC).", "Together these used 94 vCPU-minutes."]}}